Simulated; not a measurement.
{"formula": "K3AmF8", "space_group": "I4/mmm", "property": "phonon spectrum", "method": {"name": "harmonic phonons by finite displacements in r²SCAN", "program": "Our DFT code for the forces and phonopy 4.13 for the interpolation, with our own scripts for the force constants and sums", "known_error": "In our tests of r²SCAN, 11 of 136 crystals with a measured structure had an imaginary mode, and in 7 crystals whose lowest mode was at 20i to 73i cm⁻¹, VASP's lay within 9 cm⁻¹ of it."}, "notes": ["The force constants are from frozen waves at 4 distinct wavevectors, on a superlattice that is at least 11 Å across.", "The LO–TO splitting is from Born charges and ε∞ found by perturbation theory in our DFT code with PBEsol+U, on the crystal as relaxed in PBEsol+U, with a U of 4 eV on Am, so the longitudinal modes and the highest frequency are less sure than the rest.", "The zone's boundary is listed only where a wave doubles the cell.", "The dispersion's lines are in the reciprocal axes of the conventional cell, and run from Γ up to the wave that doubles the primitive cell. A point with * is interpolated, which is least sure for the lowest branches, and can make a real mode imaginary. At ζ = 0 the longitudinal modes have their shift for that direction. A mode with * that lies below the lowest calculated one may be the interpolation's own error.", "A negative frequency is an imaginary one.", "Wavevectors q are in the reciprocal axes of the conventional cell.", "The vibrations are calculated without spin–orbit coupling, which can shift them with such heavy atoms.", "We haven't tested the vibrations of any compound of Np, Pu, Am or Cm against measurement.", "The remaining notes are on the crystal's structure and ground state.", "Nearly all the compounds of Am from which the hull is built are copies of like elements' compounds, so a missing competing phase is likelier than usual.", "A partly filled 5f shell has several states in r²SCAN, and a calculation can end in one that is up to 0.1 eV per atom above the lowest, with another gap and another ranking of the magnetic orders. In our tests against measurement, r²SCAN bound trivalent americium too weakly, by about 0.8 eV for each Am atom, and tetravalent by 0.4. So it can make americium divalent where it really isn't.", "r²SCAN puts the filled 5f levels of americium too high and the empty ones too low, so the real gap may be much wider than r²SCAN's, as it was by 1.5 to 2 eV in our tests of three dioxides.", "r²SCAN can choose the wrong magnetic order, or give one to a crystal that really has none."], "caution": "Some of these results are doubtful; see the notes after them.", "structure": {"cell": {"a": 5.861, "c": 11.793}, "sites": [["K", "2a", 0, 0, 0], ["K", "4d", 0, 0.5, 0.25], ["Am", "2b", 0, 0, 0.5], ["F", "16m", 0.213, 0.213, 0.3912]], "relaxed_in": "r²SCAN", "starting_structure": "a guess, made by putting other elements into another crystal's structure, with its cell estimated from like compounds, by learned potentials and a fit to DFT's volumes"}, "values": {"has_imaginary_modes": true, "most_imaginary_frequency_cm-1": -89, "most_imaginary_at": "q = (1/2, 0, 1/2)", "highest_frequency_cm-1": 490, "optical_frequencies_at_gamma_cm-1": [-60, 109, 115, 115, 118, 128, 132, 132, 137, 145, 149, 149, 158, 158, 170, 238, 238, 251, 251, 256, 301, 301, 302, 303, 321, 326, 336, 338, 338, 381, 381, 395, 488], "frequencies_at_zone_boundary_cm-1": {"q = (0, 0, 1)": [-89, 51, 51, 79, 89, 89, 114, 118, 131, 131, 131, 134, 140, 145, 145, 162, 162, 176, 233, 233, 251, 251, 268, 287, 301, 301, 314, 314, 330, 330, 336, 344, 391, 391, 455, 490], "q = (1/2, 0, 1/2)": [-89, 51, 55, 74, 82, 106, 116, 123, 128, 130, 137, 142, 150, 157, 158, 159, 162, 170, 231, 248, 256, 267, 272, 297, 306, 307, 312, 315, 318, 322, 334, 361, 377, 392, 436, 488], "q = (1/2, 1/2, 0)": [43, 48, 57, 68, 73, 96, 96, 126, 127, 135, 147, 148, 151, 164, 164, 166, 168, 170, 237, 253, 263, 265, 270, 299, 303, 307, 312, 323, 326, 331, 345, 351, 380, 382, 409, 486]}, "dispersion_cm-1": {"(ζ, 0, 0)": {"ζ = 0": [-60, 0, 0, 0, 109, 115, 115, 118, 128, 132, 133, 137, 145, 149, 158, 158, 170, 170, 238, 238, 251, 256, 271, 301, 302, 302, 303, 321, 326, 336, 338, 338, 381, 395, 436, 488], "ζ = 1/2*": [-88, 58, 58, 73, 74, 100, 122, 123, 128, 133, 138, 141, 150, 151, 160, 160, 161, 175, 231, 248, 250, 270, 272, 297, 307, 307, 312, 314, 317, 324, 336, 350, 377, 405, 431, 489], "ζ = 2/3*": [-91, 59, 62, 70, 84, 95, 119, 121, 127, 130, 133, 145, 149, 149, 155, 157, 161, 176, 231, 248, 249, 267, 271, 297, 300, 306, 311, 318, 321, 322, 339, 342, 383, 417, 426, 489], "ζ = 1": [-89, 51, 51, 79, 89, 89, 114, 118, 131, 131, 131, 134, 140, 145, 145, 162, 162, 176, 233, 233, 251, 251, 268, 287, 301, 301, 314, 314, 330, 330, 336, 344, 391, 391, 455, 490]}, "(ζ, ζ, 0)": {"ζ = 0": [-60, 0, 0, 0, 109, 115, 115, 118, 128, 132, 133, 137, 145, 149, 158, 158, 170, 170, 238, 238, 251, 256, 271, 301, 302, 302, 303, 321, 326, 336, 338, 338, 381, 395, 436, 488], "ζ = 1/6*": [-66, 27, 30, 54, 89, 113, 113, 117, 134, 134, 137, 140, 143, 158, 159, 163, 166, 167, 239, 246, 253, 255, 268, 300, 302, 306, 312, 317, 323, 334, 338, 341, 381, 393, 433, 488], "ζ = 1/4*": [-60, 38, 44, 66, 75, 109, 110, 117, 130, 134, 145, 145, 149, 156, 161, 162, 166, 168, 239, 254, 254, 256, 266, 299, 302, 309, 313, 319, 324, 332, 338, 343, 381, 390, 428, 488], "ζ = 1/2": [43, 48, 57, 68, 73, 96, 96, 126, 127, 135, 147, 148, 151, 164, 164, 166, 168, 170, 237, 253, 263, 265, 270, 299, 303, 307, 312, 323, 326, 331, 345, 351, 380, 382, 409, 486]}, "(0, 0, ζ)": {"ζ = 0": [-60, 0, 0, 0, 109, 115, 115, 121, 128, 132, 132, 137, 145, 149, 149, 158, 158, 194, 238, 238, 251, 251, 276, 301, 301, 302, 303, 321, 326, 336, 338, 338, 381, 381, 447, 488], "ζ = 1/2*": [-76, 31, 31, 53, 104, 104, 112, 119, 129, 133, 133, 136, 143, 144, 144, 163, 163, 186, 235, 235, 251, 251, 271, 292, 301, 301, 311, 317, 332, 333, 333, 341, 386, 386, 451, 489], "ζ = 1": [-89, 51, 51, 79, 89, 89, 114, 118, 131, 131, 131, 134, 140, 145, 145, 162, 162, 176, 233, 233, 251, 251, 268, 287, 301, 301, 314, 314, 330, 330, 336, 344, 391, 391, 455, 490]}}, "density_of_states": {"bin_width_cm-1": 25, "percent_of_modes": [0, 2, 7, 4, 7, 13, 14, 1, 0, 4, 10, 3, 13, 8, 1, 5, 2, 2, 0, 3], "percent_imaginary": 2.6}, "mean_frequency_cm-1": null, "zero_point_energy_meV_per_atom": null, "vibrational_entropy_J_per_K_mol_atoms": null, "isochoric_heat_capacity_J_per_K_mol_atoms": null}, "ground_state": {"method": "r²SCAN", "program": "our DFT code", "energy_above_hull_meV_per_atom": 0, "magnetic_order": "ferromagnetic", "kind_of_order_is_decided_in_this_method": false}, "notes_on_the_results": {"notes": ["There are imaginary modes at 3 of the 4 wavevectors that were calculated. The lowest calculated mode is 89i cm⁻¹ at q = (1/2, 0, 1/2). It has 89% of its kinetic energy on F and 11% on K. F moves furthest. So the crystal would distort at 0 K, unless zero-point motion prevents it. Heat can make such a structure stable, which harmonic phonons can't show.", "The optical frequencies at Γ are without the shift of the longitudinal modes, which takes none above the highest.", "The sums over the modes don't count as values, since they need every mode to be real. With every imaginary mode, which is 2.6% of all, taken as a real one of the same size, the sums over the zone give a mean frequency of 222 cm⁻¹, a zero-point energy of 41.3 meV per atom, and at 298 K an entropy of 28.8 and a heat capacity of 22.3 J/(K·mol of atoms). The lowest gap in the spectrum runs from 194 to 231 cm⁻¹.", "The forces are those of its calculated ferromagnetic order at 0 K.", "The remaining notes are on the crystal's structure and ground state.", "The ground state's moments on americium are the spins alone, without the orbital moments that spin–orbit coupling brings. The real moments on americium, and their order, may be quite different, or they may vanish.", "The magnetic order is undecided, since the lowest states are too close to rank with confidence.", "The gap depends on the order: in r²SCAN and on the same k-points, another state, with opposed spins and no net moment, has a gap that is 0.05 eV wider."]}, "run_times": {"this_property": ["Our DFT code, r²SCAN single point (12 atoms, 256 k-points, spin-polarised): 69 s on 4 vCPUs (Intel Xeon).", "Our DFT code, r²SCAN single point, 31 runs (spin-polarised): from 73 s (12 atoms, 256 k-points) to 19 min (24 atoms, 128 k-points) on 16 vCPUs, summing to 3.3 h.", "Our DFT code, PBEsol+U single point, 6 runs (12 atoms, spin-polarised): from 3 s (32 k-points, light settings) to 37 s (256 k-points) on 4 vCPUs, summing to 1.7 min.", "Our DFT code, PBEsol+U search for the lowest filling of the orbitals, 2 runs (12 atoms, 16 k-points, spin-polarised, light settings): 2 s to 2.6 min each on 4 vCPUs.", "Our DFT code, PBEsol+U relaxation (12 atoms, 5×5×5 k-mesh, spin-polarised, 4 steps): 67 s on 4 vCPUs (Intel Xeon).", "Our DFT code, PBEsol+U single point with band energies (12 atoms, 200 k-points, bands at 71 k-points, spin-polarised): 41 s on 16 vCPUs (Intel Xeon).", "Our DFT code, PBEsol+U single point with band energies (12 atoms, 200 k-points, bands at 21 k-points, spin-polarised): 31 s on 4 vCPUs (Intel Xeon).", "Our DFT code, PBEsol+U DFPT permittivity and Born charges with their ground state (12 atoms, 147 k-points, 256-point k-mesh for the field's response in a reduced basis, 960-point k-mesh for the sum of the electric susceptibility, spin-polarised): 6.0 min on 16 vCPUs (Intel Xeon).", "phonopy, phonon spectrum and thermal properties from given force constants (12 atoms): 7 s on 4 vCPUs (Intel Xeon).", "phonopy, phonon density of states from given force constants (12 atoms): 3 s on 4 vCPUs (Intel Xeon).", "phonopy, phonon dispersion from given force constants (12 atoms): 1 s on 4 vCPUs (Intel Xeon).", "Together these used 55 vCPU-hours."]}}